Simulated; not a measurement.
{"formula": "Sc2Ag3Ga2", "space_group": "Cmmm", "property": "plasma frequency and Fermi velocity", "method": {"name": "r²SCAN", "program": "The DFT code and BoltzTraP2 26.3.1", "known_error": "In our tests on 28 metals, its plasma frequencies missed the measured ones by 13% in the median and were mostly too high, most of all in the magnets Fe and FeSn, at 1.7 and 2.6 times the measured."}, "notes": ["BoltzTraP2 interpolated the bands from 1943 irreducible k-points. The sums over the Fermi surface are at 300 K, without spin–orbit coupling. The plasma frequency is Drude's, unscreened. All electrons are taken to have one mean free path λ, which isn't calculated. Correlations that make electrons heavier are left out."], "structure": {"cell": {"a": 4.099, "b": 18.973, "c": 3.274}, "sites": [["Sc", "4i", 0, 0.1586, 0], ["Ag", "2a", 0, 0, 0], ["Ag", "4j", 0, 0.4283, 0.5], ["Ga", "4j", 0, 0.2875, 0.5]], "relaxed_in": "r²SCAN", "starting_structure": "a calculated one from the Alexandria database"}, "values": {"plasma_frequency_eV": 3.74, "rms_fermi_velocity_1e5_m_per_s": 4.33, "resistivity_times_mean_free_path_1e-16_ohm_m2": 16.8, "lowest_plasma_frequency_eV": 3.29, "highest_plasma_frequency_eV": 4.05, "resistivity_times_mean_free_path_along_best_axis_1e-16_ohm_m2": 14.6, "resistivity_times_mean_free_path_along_worst_axis_1e-16_ohm_m2": 19.5}, "ground_state": {"method": "r²SCAN", "program": "dft", "energy_above_hull_meV_per_atom": 60, "magnetic_order": "none"}, "notes_on_the_results": {"notes": ["The plasma frequency is 4.05 eV along a, 3.84 along c and 3.29 along b, with a root mean square of 3.74. On their own k-mesh, these sums have 0.52 states per eV and atom at the Fermi level.", "The resistivity times λ is 14.6 × 10⁻¹⁶ Ω m² along a, 17.2 along c and 19.5 along b, with a harmonic mean of 16.8."]}, "run_times": {"this_property": ["r²SCAN single point with band energies (7 atoms, 400 k-points, bands at 113 k-points): 16 s on 4 vCPUs (AMD EPYC).", "r²SCAN single point with band energies, 7 runs (7 atoms, 400 k-points): from 8 s (bands at 292 k-points) to 15 s (bands at 741 k-points) on 16 vCPUs (AMD EPYC), summing to 85 s.", "BoltzTraP2, band interpolation and Boltzmann transport, 4 runs (7 atoms, 6 bands): from 4 s (113 irreducible k-points) to 25 s (1,943 irreducible k-points) on 4 vCPUs (AMD EPYC), summing to 43 s.", "Together these used 27 vCPU-minutes."]}}